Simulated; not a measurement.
{"formula": "MgCuP", "space_group": "Pnma", "property": "infrared spectrum", "method": {"name": "r²SCAN, from the harmonic vibrations at Γ and the Born charges", "program": "dft", "known_error": "In our tests of r²SCAN on 200 measured infrared and Raman lines of 41 crystals, half of the frequencies were within 1.6% and nine in ten within 7%, soft ones worst, but no intensity was compared with a measurement."}, "notes": ["By symmetry, the optical modes are 6Ag + 3B1g + 6B2g + 3B3g, seen in Raman spectra alone; 5B1u + 2B2u + 5B3u, seen in infrared spectra alone; and 3Au, seen in neither.", "The lines are at their harmonic, transverse frequencies. Stability away from Γ wasn't calculated. Intensities are areas, averaged over directions and for a mole of the formula as it's written. A relative one has the largest as 100, and is null where symmetry forbids the line. Brackets give the direction of the field that is absorbed. Only the main shares of the kinetic energy are given. A line with no motion named may still stretch bonds."], "caution": "Some of these results are doubtful; see the notes after them.", "structure": {"cell": {"a": 6.494, "b": 3.824, "c": 7.089}, "sites": [["Mg", "4c", 0.0311, 0.25, 0.1802], ["Cu", "4c", 0.1253, 0.25, 0.5615], ["P", "4c", 0.2537, 0.25, 0.8785]], "relaxed_in": "r²SCAN", "starting_structure": "a calculated one from the Materials Project"}, "values": {"infrared_active_lines": 12, "strongest_line_cm-1": null}, "ground_state": {"method": "r²SCAN", "program": "dft", "energy_above_hull_meV_per_atom": 0, "magnetic_order": "none"}, "notes_on_the_results": {"notes": ["In r²SCAN the gap is only 0.21 eV, under the 0.3 eV that we ask of an infrared spectrum. So the spectrum's numbers are only as calculated, and none but the number of lines counts as a value.", "The Born charges, as means over directions and each element's atoms, are 2.44 for Mg, 0.39 for Cu and −2.83 for P.", "The remaining notes are on the crystal's structure and ground state.", "In r²SCAN, a gap as narrow as this crystal's is often half the real one, or less."]}, "run_times": {"this_property": ["r²SCAN DFPT Γ-point phonons, permittivity and Born charges with their ground state (12 atoms, 128 k-points, 432-point k-mesh for the density and further k-points of its own for the field's response): 1.9 min on 16 vCPUs (AMD EPYC)."]}}